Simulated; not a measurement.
{"material": "ErAs on GaP(110)", "family": "semiconductors under one contact", "design": {"semiconductor": "GaP", "face": "(110)", "contact": "ErAs"}, "name": "ErAs on GaP(110)", "semiconductor": "GaP", "semiconductor_face": "(110)", "contact": "ErAs", "contact_structure": "rock salt", "contact_space_group": "Fm-3m", "spin": "none, so any magnetic order is left out", "terminating_element": null, "segregated_element": null, "method": "Periodic cells of alternating semiconductor and contact, each with two interfaces and its own orientation of the contact, which takes the strain. The learned potential PET-MAD chose each cell's endings and arrangement. Our DFT code then relaxed all but the semiconductor's middle in r²SCAN (PAW, 480 eV). A barrier joins r²SCAN's Fermi level to the bulk's HSE06 band edges through the electrostatic potential in that middle, with spin–orbit coupling in the valence edge. It and the interface energy are means of the cell's two interfaces. The interface energy is against the bulk semiconductor and the strained contact, whose strain energy is the learned potential's, at the chemical potentials given, which are in the middle of any range that is left free, and against the pure element for any added atoms. That with no reservoir has each cell at the potentials that favour it least, of those that the two crystals allow. A relaxation has settled once its forces are under 0.12 eV/Å and the next step promises under 0.03 eV, or once they are under 0.35 eV/Å and two steps have gained under 0.03 eV.", "check_against_measurements": {"summary": "The calculated electron barriers were compared with 84 published values, for cleanly laid metals and a few silicides on 16 semiconductors, and their difference between two semiconductors under one contact was 0.42 eV off (root mean square), or 0.38 eV without two partly finished cases. Diamond, SiC, GaN and ZnO were then set aside, as their barriers had been 0.6 to 1.2 eV off in separate checks of changing the contact, and on the other eleven it was 0.30 eV off, against 0.58 eV for predicting none, with barriers that were 0.16 eV too low on average, and nearly 0.4 eV on ZnS, ZnTe and CdTe. The difference between two contacts on one III–V crystal was worse than predicting none, and so was that between two nitrides or other such compounds on Si or Ge. On Ge, counting a later comparison, six of the seven contacts that were calculated under 0.35 eV measure 0.49 to 0.60. The ordered alloys, InAs, GaSb, AlSb, AlP, BP, BAs, BeTe, CdSe, the polar faces of CdS, compound contacts on any of these but Si and Ge, hole barriers, interface energies and the effect of changing the face are unchecked.", "properties": {"electron barrier": {"bar": "missed, with an error in a change of 0.42 eV, against a bar of 0.40 and 1.50 for predicting no change, once two partly finished cases are counted", "least_change_taken_as_resolved": "0.45 eV"}}, "failed": {"a barrier's change between two contacts on one III–V crystal": "an error in a change of 0.22 eV, against a bar of 0.40 and 0.17 for predicting no change", "a barrier's change between two nitrides or other such compounds on Si or Ge": "an error in a change of 0.36 eV, against a bar of 0.40 and 0.26 for predicting no change"}}, "known_limit": "Where our DFT code holds a lanthanide's 4f shell in the core, it uses pslibrary's PAW files with an added f projector. That projector was set by agreement with VASP, so a repeat in VASP isn't wholly independent.", "notes": ["arsenic's chemical potential is against its layers as r²SCAN relaxed them, which lie much further apart than in grey arsenic", "the 4f electrons of Er are held in the core, as for a trivalent atom", "every interface is clean and at 0 K; the search lets the outer 3 to 4 Å of each crystal mix, which for a reactive metal can take up most or all of the contact, as that may be only 11 Å thick", "the search is short and can miss the lowest arrangement, and the barriers have no image lowering or band bending", "the k-mesh is shifted to leave out the zone's centre, so states at a band's very edge aren't sampled; a negative barrier means that the Fermi level lies in the band, and its size is rough", "VASP supplied the band edges' small steps from the k-mesh to the true extrema, and the spin–orbit shift", "the learned potential was given Y in place of Er"], "caution": "Some of these results are doubtful; see the notes after them.", "electron_barrier_eV": 1.33, "hole_barrier_eV": 0.91, "hse06_band_gap_eV": 2.23, "interface_energy_J_per_m2": -0.26, "interface_energy_with_no_reservoir_J_per_m2": 1.07, "values_are": "means over the cells", "cells_without_a_result": 0, "barrier_standard_error_eV": 0.14, "barrier_standard_error_is": "from the 0.14 eV by which such a contact's cells usually scatter", "chemical_potentials_against_the_elements_eV": {"Ga": -0.53, "P": -0.53, "Er": -1.8, "As": -1.8}, "cells": [{"contact_face": "(110)", "contact_strains_percent": [-5.1, -5.1], "area_angstrom2": 42.0, "formula": "As11Er14Ga22P25", "electron_barrier_eV": 1.33, "hole_barrier_eV": 0.91, "interface_energy_J_per_m2": -0.26, "k_mesh": [4, 4, 1], "largest_force_eV_per_angstrom": 0.046, "relaxation_settled": true, "thickest_mixed_layer_angstrom": 0.0, "contact_atoms": 25, "contact_atoms_over_3.6_angstrom_from_the_semiconductors": 16, "structure_from_the_learned_potential": {"lattice_angstrom": [[3.854, 5.45, 0.0], [-3.854, 5.45, 0.0], [-0.019, 0.031, 36.335]], "species": ["As", "As", "Er", "Er", "P", "Er", "Er", "As", "P", "P", "Ga", "Ga", "Ga", "Ga", "P", "P", "Ga", "P", "Ga", "P", "Ga", "P", "Ga", "P", "Ga", "P", "Ga", "P", "Ga", "P", "Ga", "P", "Ga", "P", "Ga", "P", "Ga", "P", "Ga", "P", "Ga", "P", "Ga", "P", "P", "P", "Ga", "Ga", "Ga", "Ga", "P", "P", "Er", "Er", "P", "P", "Er", "Er", "As", "As", "Er", "Er", "As", "As", "Er", "Er", "As", "As", "Er", "Er", "As", "As"], "cartesian_positions_angstrom": [[1.93, 7.383, -13.935], [-1.912, 7.383, -13.935], [1.95, 4.664, -13.893], [-1.933, 4.664, -13.893], [0.01, 10.074, -11.87], [0.006, 1.892, -11.845], [0.006, 7.404, -11.818], [0.01, 4.608, -11.835], [-1.926, 6.866, -9.671], [1.944, 6.866, -9.671], [0.01, 10.826, -9.596], [0.01, 5.422, -9.532], [1.94, 8.151, -7.723], [-1.925, 8.151, -7.722], [0.007, 9.502, -7.695], [0.007, 4.061, -7.664], [0.004, 0.005, -5.778], [-1.924, 6.812, -5.778], [0.004, 5.462, -5.764], [1.932, 6.812, -5.778], [1.927, 2.725, -3.854], [0.0, 9.538, -3.854], [-1.927, 2.725, -3.854], [0.0, 4.088, -3.854], [0.0, 0.0, -1.927], [-1.927, 6.812, -1.927], [0.0, 5.45, -1.927], [1.927, 6.812, -1.927], [-1.927, 8.175, 0.0], [0.0, 9.538, 0.0], [-1.927, 2.725, 0.0], [0.0, 4.088, 0.0], [0.0, 0.0, 1.927], [-1.927, 6.812, 1.927], [0.0, 5.45, 1.927], [1.927, 6.812, 1.927], [1.927, 2.725, 3.854], [0.0, 9.538, 3.854], [-1.927, 2.725, 3.854], [0.0, 4.088, 3.854], [-0.003, 0.005, 5.775], [-1.93, 6.808, 5.775], [-0.003, 5.455, 5.775], [1.923, 6.808, 5.775], [-0.007, 9.5, 7.684], [-0.007, 4.05, 7.684], [1.92, 8.142, 7.719], [-1.934, 8.142, 7.719], [-0.008, 10.831, 9.579], [-0.008, 5.381, 9.579], [1.919, 6.851, 9.66], [-1.934, 6.851, 9.66], [-0.01, 1.949, 11.8], [-0.01, 7.399, 11.8], [-0.01, 10.086, 11.836], [-0.01, 4.636, 11.836], [1.917, 4.684, 13.825], [-1.937, 4.684, 13.825], [-1.935, 7.404, 13.898], [1.918, 7.404, 13.898], [-0.01, 7.405, 16.016], [-0.01, 1.954, 16.016], [-0.009, 10.131, 16.003], [-0.009, 4.681, 16.001], [-1.934, 4.683, 18.14], [1.916, 4.683, 18.14], [-1.937, 7.41, 18.148], [1.919, 7.41, 18.148], [-0.01, 7.409, 20.274], [-0.01, 1.962, 20.278], [-0.009, 10.137, 20.278], [-0.009, 4.686, 20.285]]}, "structure_relaxed_in_r2scan": {"lattice_angstrom": [[3.854, 5.45, 0.0], [-3.854, 5.45, 0.0], [-0.005, 0.027, 36.177]], "species": ["As", "As", "Er", "Er", "P", "Er", "Er", "As", "P", "P", "Ga", "Ga", "Ga", "Ga", "P", "P", "Ga", "P", "Ga", "P", "Ga", "P", "Ga", "P", "Ga", "P", "Ga", "P", "Ga", "P", "Ga", "P", "Ga", "P", "Ga", "P", "Ga", "P", "Ga", "P", "Ga", "P", "Ga", "P", "P", "P", "Ga", "Ga", "Ga", "Ga", "P", "P", "Er", "Er", "P", "P", "Er", "Er", "As", "As", "Er", "Er", "As", "As", "Er", "Er", "As", "As", "Er", "Er", "As", "As"], "cartesian_positions_angstrom": [[1.927, 7.372, -13.906], [-1.918, 7.372, -13.906], [1.944, 4.652, -13.874], [-1.935, 4.652, -13.873], [0.004, 10.062, -11.851], [0.003, 1.883, -11.859], [0.003, 7.399, -11.835], [0.005, 4.595, -11.818], [-1.93, 6.873, -9.691], [1.937, 6.873, -9.691], [0.003, 10.828, -9.602], [0.003, 5.429, -9.533], [1.934, 8.153, -7.735], [-1.931, 8.153, -7.735], [0.002, 9.507, -7.688], [0.002, 4.067, -7.66], [0.001, 0.003, -5.781], [-1.927, 6.82, -5.785], [0.001, 5.46, -5.766], [1.929, 6.82, -5.785], [1.927, 2.725, -3.854], [0.0, 9.538, -3.854], [-1.927, 2.725, -3.854], [0.0, 4.088, -3.854], [0.0, 0.0, -1.927], [-1.927, 6.812, -1.927], [0.0, 5.45, -1.927], [1.927, 6.812, -1.927], [-1.927, 8.175, 0.0], [0.0, 9.538, 0.0], [-1.927, 2.725, 0.0], [0.0, 4.088, 0.0], [0.0, 0.0, 1.927], [-1.927, 6.812, 1.927], [0.0, 5.45, 1.927], [1.927, 6.812, 1.927], [1.927, 2.725, 3.854], [0.0, 9.538, 3.854], [-1.927, 2.725, 3.854], [0.0, 4.088, 3.854], [0.001, -0.0, 5.783], [-1.926, 6.815, 5.785], [0.001, 5.45, 5.783], [1.928, 6.815, 5.785], [0.002, 9.507, 7.691], [0.002, 4.057, 7.691], [1.929, 8.144, 7.739], [-1.925, 8.144, 7.739], [0.002, 10.832, 9.605], [0.002, 5.382, 9.605], [1.929, 6.863, 9.695], [-1.925, 6.863, 9.695], [0.0, 1.952, 11.832], [-0.0, 7.402, 11.832], [0.0, 10.084, 11.845], [0.0, 4.634, 11.846], [1.927, 4.678, 13.834], [-1.927, 4.678, 13.834], [-1.927, 7.398, 13.892], [1.927, 7.398, 13.892], [-0.0, 7.4, 15.991], [-0.0, 1.95, 15.991], [0.0, 10.125, 15.975], [0.0, 4.674, 15.973], [-1.925, 4.675, 18.081], [1.925, 4.675, 18.081], [-1.928, 7.399, 18.087], [1.927, 7.399, 18.087], [-0.0, 7.399, 20.174], [-0.0, 1.953, 20.176], [-0.0, 10.126, 20.191], [-0.0, 4.676, 20.198]]}}], "notes_on_the_results": {"notes": ["in cell 1 the two interfaces together are rich in the semiconductor's anions, as the search could choose among a face's endings and add atoms; a real contact with fewer to draw on could have another barrier", "a negative interface energy may mean that the two crystals gain by reacting, or may come from where a free chemical potential was put in its range. The barrier is that of the arrangements found, and another search could give a different one", "the search could add or remove atoms at the chemical potentials given, as if from a reservoir, and the interface energy includes what that gained; had the two crystals been their only source, with pure elements left over, the same cells would give 1.07 J/m², or less if those elements reacted in turn"]}, "run_times": ["structure search with the learned potential PET-MAD, 4 runs (72 to 198 atoms): 319 to 983 s each on 16 vCPUs (AMD EPYC, Intel Xeon).", "r²SCAN relaxation in our DFT code (72 atoms): 40 s on 16 vCPUs (AMD EPYC).", "r²SCAN single point in our DFT code (72 atoms): 218 s on 16 vCPUs (Intel Xeon)."]}